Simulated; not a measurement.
{"formula": "BiB3O6", "space_group": "P2_1/c", "property": "band gap", "method": {"name": "HSE06, without phonons or spin–orbit coupling, but for the values that name the coupling", "program": "dft", "known_error": "In our tests on 56 compounds of Tl, Pb or Bi, HSE06 without spin–orbit coupling missed the measured gap by 0.5 eV on average, and was usually too wide."}, "notes": ["HSE06's band edges were sought on its k-mesh, at points where the ground state's bands lie at or near their edges, and where its own levels pointed to a narrower gap. So a place that symmetry doesn't fix is usually taken from those bands, and is only rough.", "The change that spin–orbit coupling makes to the gap is from HSE06 made self-consistent with it.", "In our tests on 16 gaps under 4 eV, HSE06 with the coupling was 0.2 eV narrower than measured on average, and it can be 1 eV narrower in an ionic crystal.", "Coordinates of k are in the reciprocal axes of the conventional cell."], "values": {"band_gap_eV": 5.44, "gap_type": "indirect", "valence_top_at": "zone-boundary point k = (0, 0.5, 0)", "conduction_bottom_at": "near k = (0.5, 0.42, 0)", "least_direct_gap_eV": 5.8, "least_direct_gap_at": "near k = (0, 0.43, 0)", "band_gap_with_spin_orbit_eV": 4.6, "least_direct_gap_with_spin_orbit_eV": 4.7}, "measured": ["Measured on Bi(BO2)3 (C2): band gap 4.55 eV (single crystal)."], "structure": {"cell": {"a": 4.425, "b": 6.735, "c": 14.001, "beta": 95.59}, "sites": [["Bi", "4e", 0.2206, 0.2017, 0.069], ["B", "4e", 0.1216, 0.081, 0.3599], ["B", "4e", 0.1726, 0.6899, 0.7476], ["B", "4e", 0.3436, 0.7409, 0.088], ["O", "4e", 0.0635, 0.1816, 0.2672], ["O", "4e", 0.158, 0.5632, 0.0936], ["O", "4e", 0.233, 0.6187, 0.8406], ["O", "4e", 0.2338, 0.6306, 0.506], ["O", "4e", 0.3413, 0.1891, 0.4273], ["O", "4e", 0.346, 0.6393, 0.6763]], "relaxed_in": "r²SCAN", "starting_structure": "a calculated one from the Materials Project"}, "ground_state": {"method": "r²SCAN", "program": "dft", "energy_above_hull_meV_per_atom": 6, "band_gap_eV": 4.6, "band_gap_with_spin_orbit_eV": 3.76, "magnetic_order": "none"}, "notes_on_the_results": {"notes": ["The remaining notes are on the crystal's structure and ground state.", "The crystal lies 6 meV per atom above another structure of this formula, one from the Materials Project in space group Pca2_1."]}, "run_times": {"this_property": ["HSE06 single point with band energies, 2 runs (40 atoms, 18 k-points): 46 s (bands at 4 k-points) and 52 s (bands at 9 k-points) on 16 vCPUs (AMD EPYC).", "HSE06+SOC single point with band energies (40 atoms, 18 k-points, bands at 4 k-points): 4.5 min on 32 vCPUs (AMD EPYC).", "Together these used 2.8 vCPU-hours."]}}